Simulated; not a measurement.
{"formula": "MgCoIn2", "space_group": "Imm2", "property": "Bader charges", "method": {"name": "r²SCAN, with Bader's analysis of the density", "program": "our DFT code", "known_error": "In our tests on over 100 crystals, our DFT code's and VASP's mean charges of an element differed by 0.01 e in the median, and by about 0.3 e at most, in perchlorates, where our DFT code's match a calculation with all the electrons."}, "notes": ["Sites are numbered by element in the order of the structure's list, and are given only where an element's atoms differ by 0.05 e or more.", "A Bader charge is not an oxidation state: in a salt it's usually smaller, and in an alloy it also counts how the atoms share the space.", "Our own script averages the atoms' charges, and gives any maximum of the density on a bond between two like atoms of a non-metal or metalloid to those atoms.", "Electrons between the atoms, as in an electride, count as an atom's unless the density has a maximum there.", "The remaining notes are on the crystal's structure and ground state.", "r²SCAN puts the magnetic metals Cr, Fe and Co too low in energy beside many of their compounds, so one that has been made can seem unstable, most of all where that element is among its competing phases.", "r²SCAN can give a metal moments that are too large, or that the real one lacks, and can choose the wrong order."], "structure": {"cell": {"a": 2.898, "b": 4.323, "c": 13.061}, "sites": [["Mg", "2a", 0, 0, 0], ["Co", "2b", 0, 0.5, 0.3194], ["In", "2a", 0, 0, 0.6382], ["In", "2b", 0, 0.5, 0.8243]], "relaxed_in": "r²SCAN", "starting_structure": "a calculated one from the Alexandria database"}, "values": {"mean_charges_e": {"Mg": 1.4, "Co": -0.85, "In": -0.28}, "charges_of_unlike_sites_e": {"In1": -0.62, "In2": 0.07}, "mean_basin_volumes_Å3": {"Mg": 8.3, "Co": 19.5, "In": 27.0}}, "ground_state": {"method": "r²SCAN", "program": "our DFT code", "energy_above_hull_meV_per_atom": 130, "magnetic_order": "antiferromagnetic"}, "run_times": {"this_property": ["Our DFT code, r²SCAN single point with Bader charges (8 atoms, 540 k-points, spin-polarised): 70 s on 16 vCPUs (Intel Xeon)."]}}